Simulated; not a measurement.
{"formula": "Pd14PtZn", "space_group": "Amm2", "property": "magnetic ground state among collinear orders", "method": {"name": "r²SCAN", "program": "dft", "known_error": "On metals with no moment on V to Ni or in an f shell in our tests, it told rightly whether a magnet has a net moment or is an antiferromagnet in 4 of 7, gave moments to 7 of 18 that have no magnetic order, and made weak magnets' moments several times too large. Its competing phases and elements may have used any of our builds. Put on one zero, their energies agreed within 0.13 meV per atom in nine of ten, but about one magnetic run in fifty ended in another state."}, "notes": ["The moments are spins alone, and a site's is that within a sphere whose radius is about 0.4 of its atom's shortest bond.", "A label such as Pd1 counts that element's sites, in the structure's order.", "The values with spin–orbit coupling rest on a further run, with no atom moved and the spins started along c. All the others leave it out."], "caution": "Some of these results are doubtful; see the notes after them.", "structure": {"cell": {"a": 9.06, "b": 5.514, "c": 9.535}, "sites": [["Pd", "2a", 0, 0, 0.0002], ["Pd", "2a", 0, 0, 0.5], ["Pd", "4c", 0.2496, 0, 0.1679], ["Pd", "4c", 0.2519, 0, 0.6688], ["Pd", "4d", 0, 0.2494, 0.7505], ["Pd", "4e", 0.5, 0.2494, 0.0862], ["Pd", "8f", 0.2539, 0.2482, 0.9169], ["Pt", "2b", 0.5, 0, 0.3343], ["Zn", "2b", 0.5, 0, 0.8346]], "relaxed_in": "r²SCAN", "starting_structure": "a calculated one from the Alexandria database"}, "values": {"magnetic_order": "ferromagnetic", "kind_of_order_is_decided_in_this_method": true, "net_moment_μB_per_formula_unit": 4.97, "magnetisation_T": 0.24, "site_moments_μB": {"Pd1": 0.4, "Pd2": 0.36, "Pd3": 0.34, "Pd4": 0.34, "Pd5": 0.41, "Pd6": 0.29, "Pd7": 0.34, "Pt": 0.36}, "spin_polarisation_at_fermi_level_percent": -57, "with_spin_orbit": {"sizes_of_spin_moments_μB": {"Pd": {"from": 0.23, "to": 0.37}, "Pt": 0.28}, "net_spin_moment_μB_per_formula_unit": 4.13}, "without_it_on_the_same_k_points": {"sizes_of_spin_moments_μB": {"Pd": {"from": 0.27, "to": 0.4}, "Pt": 0.34}, "net_spin_moment_μB_per_formula_unit": 4.63}, "list_of_orders": [{"order": "parallel spins", "energy_meV_per_magnetic_atom": 0}, {"order": "no moments", "energy_meV_per_magnetic_atom": 7.4}]}, "ground_state": {"method": "r²SCAN", "program": "dft", "energy_above_hull_meV_per_atom": 18}, "notes_on_the_results": {"notes": ["By their coarse meshes of k-points, the list's energies can be several meV off.", "The polarisation is averaged over about 0.1 eV, and is negative since it favours the minority spin.", "Another structure of this formula, one built by analogy with a form of MgPd₁₄Pt, in space group P4/mmm, lies 15 meV per atom below the crystal.", "DFT often gives a metal weak moments that the real one lacks, so this one's may not be real.", "This is the lowest state found from 13 collinear starts. The list's distances and energies, per Pd or Pt atom, are from rougher runs with fewer k-points, on the structure relaxed from parallel spins. With the two compared states relaxed and with the full k-points, the best other state lies 7.9 meV per Pd or Pt atom higher."]}}